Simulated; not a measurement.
{"formula": "Mn2RhS4", "space_group": "C2/m", "property": "Bader charges", "method": {"name": "r²SCAN, with Bader's analysis of the density", "program": "our DFT code", "known_error": "In our tests on over 100 crystals, our DFT code's and VASP's mean charges of an element differed by 0.01 e in the median, and by about 0.3 e at most, in perchlorates, where our DFT code's match a calculation with all the electrons."}, "notes": ["Sites are numbered by element in the order of the structure's list, and are given only where an element's atoms differ by 0.05 e or more.", "A Bader charge is not an oxidation state: in a salt it's usually smaller, and in an alloy it also counts how the atoms share the space.", "Our own script averages the atoms' charges, and gives any maximum of the density on a bond between two like atoms of a non-metal or metalloid to those atoms.", "Electrons between the atoms, as in an electride, count as an atom's unless the density has a maximum there.", "The remaining notes are on the crystal's structure and ground state.", "Without a U, r²SCAN can turn an insulating sulfide or selenide with moments into a metal, as r²SCAN did GaV₄S₈ in our tests, though most such metals had no gap in HSE06 either.", "r²SCAN can give a metal moments that are too large, or that the real one lacks, and can choose the wrong order."], "caution": "The crystal's structure or ground state is in some doubt; see the notes after the results.", "values": {"mean_charges_e": {"Mn": 1.27, "Rh": 0.57, "S": -0.78}, "charges_of_unlike_sites_e": {"S1": -0.83, "S2": -0.74}, "mean_basin_volumes_Å3": {"Mn": 10.2, "Rh": 14.1, "S": 20.7}}, "structure": {"cell": {"a": 11.984, "b": 3.579, "c": 6.051, "beta": 115.14}, "sites": [["Mn", "4i", 0.2707, 0, 0.3037], ["Rh", "2a", 0, 0, 0], ["S", "4i", 0.1117, 0, 0.4352], ["S", "4i", 0.3668, 0, 0.016]], "relaxed_in": "r²SCAN", "starting_structure": "a calculated one from the Alexandria database"}, "ground_state": {"method": "r²SCAN", "program": "our DFT code", "energy_above_hull_meV_per_atom": 75, "magnetic_order": "antiferromagnetic"}, "notes_on_the_results": {"notes": ["The remaining notes are on the crystal's structure and ground state.", "Another structure of this formula, one built by analogy with a form of Ni₂RhS₄, in space group Imma, lies 45 meV per atom below the crystal."]}, "run_times": {"this_property": ["Our DFT code, r²SCAN single point with Bader charges (14 atoms, 432 k-points, spin-polarised): 74 s on 16 vCPUs (AMD EPYC)."]}}